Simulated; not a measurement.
{"formula": "Cd2BeO3", "space_group": "Cmc2_1", "property": "shifts of the vibrations at Γ with pressure", "method": {"name": "harmonic modes at Γ, from force constants by perturbation theory in r²SCAN, in cells with 2% less and more volume, with the shape and atoms relaxed", "program": "The DFT code, with our own scripts for the modes and their slopes", "known_error": "In our tests on 14 insulators without moments, half of 62 measured slopes, all under 10 cm⁻¹ per GPa, were met within 0.4, and nine in ten within 1.1."}, "notes": ["A Grüneisen parameter is −d ln ν/d ln V, and a slope is that times the frequency over the bulk modulus, both at zero pressure and 0 K.", "In our tests, two codes' Grüneisen parameters differed by up to 0.15 for lines above 170 cm⁻¹, and mostly by up to 0.4 for those from 90 to 150, and none under 90 was compared. For a line near 90 cm⁻¹ that pressure softens fast, they were −5.9 and −4.4.", "Polar modes are taken at their transverse frequencies.", "The remaining notes are on the crystal's structure and ground state.", "The gap of an oxide of Zn, Cd, In or tetravalent Sn in r²SCAN is often half the real one."], "values": {"highest_mode_slope_cm-1_per_GPa": 8.8, "highest_mode_gruneisen_parameter": 1.59, "least_gruneisen_parameter_of_modes_from_50_cm-1": -1.1, "modes": [{"frequency_cm-1": 77, "symmetry": "A2", "allowed_in": "Raman", "gruneisen_parameter": -1.1, "slope_cm-1_per_GPa": -0.6, "kinetic_energy_and_motion": "Cd 91%"}, {"frequency_cm-1": 90, "symmetry": "A1", "allowed_in": "Raman and infrared", "gruneisen_parameter": -0.5, "slope_cm-1_per_GPa": -0.3, "kinetic_energy_and_motion": "Cd 87%"}, {"frequency_cm-1": 103, "symmetry": "B1", "allowed_in": "Raman and infrared", "gruneisen_parameter": 0.5, "slope_cm-1_per_GPa": 0.3, "kinetic_energy_and_motion": "Cd 97%"}, {"frequency_cm-1": 112, "symmetry": "A2", "allowed_in": "Raman", "gruneisen_parameter": 0.8, "slope_cm-1_per_GPa": 0.7, "kinetic_energy_and_motion": "Cd 96%"}, {"frequency_cm-1": 121, "symmetry": "B2", "allowed_in": "Raman and infrared", "gruneisen_parameter": 0.5, "slope_cm-1_per_GPa": 0.5, "kinetic_energy_and_motion": "Cd 92%"}, {"frequency_cm-1": 124, "symmetry": "A2", "allowed_in": "Raman", "gruneisen_parameter": 0.7, "slope_cm-1_per_GPa": 0.6, "kinetic_energy_and_motion": "Cd 96%"}, {"frequency_cm-1": 138, "symmetry": "B2", "allowed_in": "Raman and infrared", "gruneisen_parameter": 0.6, "slope_cm-1_per_GPa": 0.6, "kinetic_energy_and_motion": "Cd 96%"}, {"frequency_cm-1": 145, "symmetry": "A1", "allowed_in": "Raman and infrared", "gruneisen_parameter": 0.6, "slope_cm-1_per_GPa": 0.6, "kinetic_energy_and_motion": "Cd 94%"}, {"frequency_cm-1": 152, "symmetry": "B1", "allowed_in": "Raman and infrared", "gruneisen_parameter": 1.1, "slope_cm-1_per_GPa": 1.3, "kinetic_energy_and_motion": "Cd 98%"}, {"frequency_cm-1": 218, "symmetry": "A1", "allowed_in": "Raman and infrared", "gruneisen_parameter": 1.84, "slope_cm-1_per_GPa": 2.9, "kinetic_energy_and_motion": "O 68%, Cd 22%"}, {"frequency_cm-1": 292, "symmetry": "B1", "allowed_in": "Raman and infrared", "gruneisen_parameter": 1.5, "slope_cm-1_per_GPa": 3.2, "kinetic_energy_and_motion": "O 68%, Cd 19%"}, {"frequency_cm-1": 292, "symmetry": "B2", "allowed_in": "Raman and infrared", "gruneisen_parameter": 1.62, "slope_cm-1_per_GPa": 3.4, "kinetic_energy_and_motion": "O 65%, Cd 21%"}, {"frequency_cm-1": 306, "symmetry": "A2", "allowed_in": "Raman", "gruneisen_parameter": 1.17, "slope_cm-1_per_GPa": 2.6, "kinetic_energy_and_motion": "O 90%"}, {"frequency_cm-1": 334, "symmetry": "B1", "allowed_in": "Raman and infrared", "gruneisen_parameter": 1.01, "slope_cm-1_per_GPa": 2.5, "kinetic_energy_and_motion": "O 97%"}, {"frequency_cm-1": 355, "symmetry": "A1", "allowed_in": "Raman and infrared", "gruneisen_parameter": 1.31, "slope_cm-1_per_GPa": 3.4, "kinetic_energy_and_motion": "O 82%"}, {"frequency_cm-1": 368, "symmetry": "B2", "allowed_in": "Raman and infrared", "gruneisen_parameter": 1.28, "slope_cm-1_per_GPa": 3.4, "kinetic_energy_and_motion": "O 93%"}, {"frequency_cm-1": 372, "symmetry": "A2", "allowed_in": "Raman", "gruneisen_parameter": 1.07, "slope_cm-1_per_GPa": 2.9, "kinetic_energy_and_motion": "O 87%"}, {"frequency_cm-1": 403, "symmetry": "B1", "allowed_in": "Raman and infrared", "gruneisen_parameter": 1.23, "slope_cm-1_per_GPa": 3.6, "kinetic_energy_and_motion": "O 98%"}, {"frequency_cm-1": 420, "symmetry": "A1", "allowed_in": "Raman and infrared", "gruneisen_parameter": 1.08, "slope_cm-1_per_GPa": 3.3, "kinetic_energy_and_motion": "O 87%"}, {"frequency_cm-1": 440, "symmetry": "A2", "allowed_in": "Raman", "gruneisen_parameter": 0.95, "slope_cm-1_per_GPa": 3.0, "kinetic_energy_and_motion": "O 96%"}, {"frequency_cm-1": 449, "symmetry": "B2", "allowed_in": "Raman and infrared", "gruneisen_parameter": 1.21, "slope_cm-1_per_GPa": 4.0, "kinetic_energy_and_motion": "O 93%"}, {"frequency_cm-1": 457, "symmetry": "A2", "allowed_in": "Raman", "gruneisen_parameter": 1.27, "slope_cm-1_per_GPa": 4.2, "kinetic_energy_and_motion": "O 93%"}, {"frequency_cm-1": 525, "symmetry": "A1", "allowed_in": "Raman and infrared", "gruneisen_parameter": 0.95, "slope_cm-1_per_GPa": 3.6, "kinetic_energy_and_motion": "O 86%"}, {"frequency_cm-1": 535, "symmetry": "B1", "allowed_in": "Raman and infrared", "gruneisen_parameter": 1.26, "slope_cm-1_per_GPa": 4.9, "kinetic_energy_and_motion": "O 98%"}, {"frequency_cm-1": 543, "symmetry": "A1", "allowed_in": "Raman and infrared", "gruneisen_parameter": 1.12, "slope_cm-1_per_GPa": 4.4, "kinetic_energy_and_motion": "O 85%"}, {"frequency_cm-1": 544, "symmetry": "B2", "allowed_in": "Raman and infrared", "gruneisen_parameter": 1.21, "slope_cm-1_per_GPa": 4.8, "kinetic_energy_and_motion": "O 98%"}, {"frequency_cm-1": 605, "symmetry": "B2", "allowed_in": "Raman and infrared", "gruneisen_parameter": 1.3, "slope_cm-1_per_GPa": 5.7, "kinetic_energy_and_motion": "O 63%, Be 37%; stretches Be–O"}, {"frequency_cm-1": 631, "symmetry": "A2", "allowed_in": "Raman", "gruneisen_parameter": 1.88, "slope_cm-1_per_GPa": 8.6, "kinetic_energy_and_motion": "Be 84%, O 16%; stretches Be–O"}, {"frequency_cm-1": 640, "symmetry": "B1", "allowed_in": "Raman and infrared", "gruneisen_parameter": 1.61, "slope_cm-1_per_GPa": 7.5, "kinetic_energy_and_motion": "Be 83%, O 17%; stretches Be–O"}, {"frequency_cm-1": 691, "symmetry": "A1", "allowed_in": "Raman and infrared", "gruneisen_parameter": 1.61, "slope_cm-1_per_GPa": 8.1, "kinetic_energy_and_motion": "Be 79%, O 20%; stretches Be–O"}, {"frequency_cm-1": 695, "symmetry": "B2", "allowed_in": "Raman and infrared", "gruneisen_parameter": 2.02, "slope_cm-1_per_GPa": 10.2, "kinetic_energy_and_motion": "Be 70%, O 30%; stretches Be–O"}, {"frequency_cm-1": 726, "symmetry": "A1", "allowed_in": "Raman and infrared", "gruneisen_parameter": 2.46, "slope_cm-1_per_GPa": 12.9, "kinetic_energy_and_motion": "Be 64%, O 36%; stretches Be–O"}, {"frequency_cm-1": 757, "symmetry": "B2", "allowed_in": "Raman and infrared", "gruneisen_parameter": 1.59, "slope_cm-1_per_GPa": 8.8, "kinetic_energy_and_motion": "Be 68%, O 32%; stretches Be–O"}], "bulk_modulus_GPa": 138, "percent_change_of_axes_for_1_percent_of_volume": {"a": 0.33, "b": 0.26, "c": 0.41}}, "structure": {"cell": {"a": 10.066, "b": 5.78, "c": 4.972}, "sites": [["Cd", "8b", 0.1554, 0.186, 0], ["Be", "4a", 0, 0.3484, 0.4795], ["O", "4a", 0, 0.4127, 0.1562], ["O", "8b", 0.1367, 0.1936, 0.5453]], "relaxed_in": "r²SCAN", "starting_structure": "a calculated one from the Alexandria database"}, "ground_state": {"method": "r²SCAN", "program": "dft", "energy_above_hull_meV_per_atom": 82, "magnetic_order": "none"}, "notes_on_the_results": {"notes": ["A separate calculation of its harmonic spectrum, by frozen waves, found no imaginary mode at its own wavevectors."]}, "run_times": {"this_property": ["r²SCAN relaxation in a fixed cell, 6 runs (12 atoms, 256 k-points): from 10 s (2 steps) to 18 s (5 steps) on 16 vCPUs (AMD EPYC), summing to 83 s.", "r²SCAN DFPT Γ-point phonons with their ground state, 3 runs (12 atoms, 160 k-points): 23 to 65 s each on 16 vCPUs, summing to 2.2 min.", "Together these used 57 vCPU-minutes."]}}